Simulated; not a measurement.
{"material": "amorphous Ta₀.₉Pr₀.₁O₂.₄ on Si", "family": "amorphous insulators on silicon, germanium and other cubic channels", "design": {"channel": "Si", "host": "Ta", "guest": "Pr", "share": 0.1, "nitrogen": 0}, "what": "one cell of amorphous Ta₀.₉Pr₀.₁O₂.₄", "formula": "Pr3Ta27O72", "method": "Quenched from the melt with the learned potential PET-MAD, which also gave the vibrations, and relaxed with its cell in r²SCAN (our DFT code). The gap with vibrations is from one snapshot, so its difference from the gap at rest is noisy. A gap is at Γ. It passes over one filled level for every 20 anions, and up to as many empty ones that are spread over fewer than ten atoms. The optical permittivity is from r²SCAN in VASP.", "check_against_measurements": {"summary": "This method failed its check, against internal photoemission from one group on 12 channels and photoemission from seven groups on silicon. Between channels, a change in the insulator's conduction edge over the channel's valence edge was 0.68 eV off (root mean square), where 0.5 was allowed and predicting no change gives 0.70. A change of insulator was 0.69 eV off for electrons, against 0.64, and 0.87 for holes, against 0.92. Without silica, both were about twice as far off as predicting no change. Against internal photoemission, the conduction edges of insulators other than silica lay 0.5 eV too low on silicon, on average, and 0.5 eV too high on germanium. Barriers for holes were 0.7 eV too high on average, and Al₂O₃'s and HfO₂'s on silicon 0.9 to 2.3 eV too high. Nine of the alloy channels weren't compared, SiGe among them. The channel's gap, which the barrier for electrons subtracts, is unchecked, as are the density, the permittivity and the bonds.", "properties": {}}, "known_limit": "Where our DFT code holds a lanthanide's 4f shell in the core, it uses pslibrary's PAW files with an added f projector. That projector was set by agreement with VASP, so a repeat in VASP isn't wholly independent.", "caveats": ["The learned potential treated Pr as La. DFT has Pr with its 4f shell in the core, so the edges leave out any 4f levels.", "By our own rule, a cell is partly crystallised if its cations' strongest Bragg peak is over half a perfect crystal's. Glassy ones have 0.15 to 0.4 of it, and some lie between.", "The hybrid's gaps of these glasses can miss those of real films by about 2 eV either way. Silica's is 9.9 eV against a measured 8.9 (Afanas'ev and Stesmans, 2000)."], "quench_ps": 14.1, "partly_crystallised": false, "density_g_cm3": 6.608, "optical_permittivity_zz": 3.873, "gap_ev": {"r2scan": 3.925, "hse06": 4.964, "dielectric_dependent_pbe0": 5.806, "dielectric_dependent_pbe0_with_vibrations": 5.599}, "cations": {"Pr": {"anions_around": 6.333, "median_bond_angstrom": 2.445}, "Ta": {"anions_around": 5.556, "median_bond_angstrom": 1.942}}, "largest_force_left_ev_angstrom": 0.042, "structure_from_learned_potential": {"lattice_angstrom": [[11.791, 0.0, 0.0], [0.0, 11.791, 0.0], [0.0, 0.0, 11.791]], "sites_fractional": [["Pr", 0.6691, 0.7858, 0.1917], ["Ta", 0.0514, 0.3804, 0.924], ["O", 0.9922, 0.6449, 0.193], ["O", 0.5851, 0.6619, 0.897], ["Ta", 0.0216, 0.8067, 0.2476], ["O", 0.3496, 0.4433, 0.8418], ["O", 0.5252, 0.2702, 0.8747], ["Ta", 0.4045, 0.2079, 0.2955], ["O", 0.5979, 0.6252, 0.6327], ["O", 0.742, 0.5986, 0.4374], ["Pr", 0.347, 0.9116, 0.1745], ["O", 0.6337, 0.0649, 0.4578], ["O", 0.4801, 0.831, 0.7894], ["O", 0.9975, 0.8579, 0.6462], ["Ta", 0.4561, 0.7671, 0.9337], ["Ta", 0.8376, 0.9357, 0.7046], ["O", 0.6643, 0.3659, 0.3986], ["O", 0.1529, 0.4987, 0.9559], ["O", 0.9588, 0.4313, 0.0584], ["O", 0.9096, 0.6497, 0.9709], ["Ta", 0.6337, 0.5162, 0.5076], ["O", 0.3417, 0.1318, 0.148], ["O", 0.5917, 0.1885, 0.6537], ["O", 0.712, 0.02, 0.761], ["O", 0.2186, 0.7965, 0.5514], ["O", 0.2713, 0.141, 0.3719], ["O", 0.694, 0.4881, 0.8448], ["O", 0.7925, 0.2084, 0.4913], ["Ta", 0.6318, 0.2224, 0.5079], ["O", 0.1287, 0.1716, 0.2034], ["Ta", 0.9388, 0.1986, 0.553], ["Ta", 0.669, 0.1337, 0.1358], ["O", 0.6759, 0.3891, 0.6069], ["Ta", 0.632, 0.4966, 0.9968], ["Ta", 0.1193, 0.0987, 0.3471], ["O", 0.3276, 0.8787, 0.9637], ["O", 0.6896, 0.367, 0.0608], ["O", 0.1267, 0.3056, 0.8018], ["O", 0.1998, 0.7788, 0.2344], ["Ta", 0.8055, 0.3989, 0.7283], ["Ta", 0.9088, 0.8132, 0.9666], ["O", 0.4794, 0.4821, 0.0114], ["O", 0.9133, 0.341, 0.6245], ["O", 0.4984, 0.5222, 0.4317], ["Ta", 0.6965, 0.3739, 0.2391], ["O", 0.2681, 0.1498, 0.8903], ["O", 0.7824, 0.8733, 0.5712], ["O", 0.6742, 0.9932, 0.1912], ["O", 0.8082, 0.562, 0.684], ["O", 0.7694, 0.7754, 0.771], ["Ta", 0.3709, 0.29, 0.8603], ["O", 0.7703, 0.8329, 0.0289], ["Ta", 0.8923, 0.5599, 0.109], ["Ta", 0.6313, 0.1499, 0.8151], ["O", 0.6143, 0.8339, 0.375], ["O", 0.478, 0.6745, 0.2317], ["Ta", 0.3108, 0.5027, 0.9989], ["O", 0.1004, 0.2058, 0.6022], ["O", 0.4757, 0.9276, 0.5732], ["Ta", 0.4242, 0.5387, 0.2776], ["O", 0.362, 0.8497, 0.3745], ["O", 0.5686, 0.4692, 0.2197], ["O", 0.8149, 0.4761, 0.2358], ["O", 0.3312, 0.2533, 0.7082], ["O", 0.4622, 0.0277, 0.2978], ["O", 0.1687, 0.0156, 0.0344], ["O", 0.9875, 0.8577, 0.0975], ["Ta", 0.4079, 0.9566, 0.7101], ["O", 0.5525, 0.2208, 0.2024], ["Ta", 0.2403, 0.7474, 0.3919], ["O", 0.3731, 0.3571, 0.2827], ["O", 0.4815, 0.0629, 0.7971], ["O", 0.1154, 0.0265, 0.7756], ["O", 0.0669, 0.744, 0.4], ["O", 0.345, 0.655, 0.952], ["O", 0.9078, 0.9259, 0.8525], ["O", 0.1145, 0.0026, 0.4937], ["O", 0.512, 0.8311, 0.0657], ["O", 0.2994, 0.6043, 0.3792], ["O", 0.9985, 0.1866, 0.403], ["Ta", 0.1917, 0.1733, 0.7248], ["Ta", 0.529, 0.951, 0.4203], ["Pr", 0.8802, 0.7358, 0.4899], ["O", 0.7481, 0.2619, 0.7925], ["O", 0.6656, 0.1203, 0.9754], ["O", 0.0895, 0.8089, 0.9099], ["O", 0.3104, 0.5267, 0.155], ["O", 0.2819, 0.0462, 0.643], ["O", 0.0816, 0.9597, 0.28], ["O", 0.4879, 0.2254, 0.4338], ["Ta", 0.2092, 0.1716, 0.0606], ["Ta", 0.1838, 0.9252, 0.8968], ["O", 0.7231, 0.5998, 0.081], ["O", 0.9077, 0.0734, 0.6441], ["Ta", 0.1436, 0.9178, 0.6218], ["O", 0.0728, 0.2472, 0.0064], ["Ta", 0.6878, 0.6442, 0.7618], ["O", 0.2979, 0.3204, 0.014], ["O", 0.921, 0.4168, 0.8384], ["O", 0.2639, 0.8743, 0.7552], ["O", 0.8725, 0.8089, 0.3043], ["O", 0.7751, 0.2258, 0.2113]]}, "structure_after_r2scan": {"lattice_angstrom": [[11.742, -0.277, 0.01], [-0.277, 11.594, -0.102], [0.01, -0.102, 11.933]], "sites_fractional": [["Pr", 0.6677, 0.7857, 0.1902], ["Ta", 0.0489, 0.3755, 0.926], ["O", 0.0039, 0.6383, 0.1808], ["O", 0.5829, 0.6644, 0.8974], ["Ta", 0.0175, 0.8018, 0.2362], ["O", 0.3548, 0.444, 0.852], ["O", 0.533, 0.2796, 0.8776], ["Ta", 0.4096, 0.2035, 0.2943], ["O", 0.5996, 0.6218, 0.6412], ["O", 0.7428, 0.5981, 0.4455], ["Pr", 0.3439, 0.9225, 0.1625], ["O", 0.6221, 0.0624, 0.4597], ["O", 0.478, 0.8318, 0.7881], ["O", 0.9967, 0.8573, 0.642], ["Ta", 0.4575, 0.771, 0.9335], ["Ta", 0.8409, 0.9382, 0.7107], ["O", 0.6688, 0.3648, 0.4041], ["O", 0.1532, 0.4949, 0.9644], ["O", 0.9463, 0.4224, 0.0518], ["O", 0.9027, 0.6464, 0.9693], ["Ta", 0.6317, 0.514, 0.5142], ["O", 0.3436, 0.1321, 0.1445], ["O", 0.5869, 0.1827, 0.6561], ["O", 0.7128, 0.0196, 0.764], ["O", 0.2195, 0.7997, 0.5417], ["O", 0.274, 0.1292, 0.3644], ["O", 0.6981, 0.4917, 0.8452], ["O", 0.7904, 0.2039, 0.4954], ["Ta", 0.6281, 0.2183, 0.5121], ["O", 0.1322, 0.1784, 0.2052], ["Ta", 0.9389, 0.2036, 0.5512], ["Ta", 0.6745, 0.1369, 0.1322], ["O", 0.6757, 0.3876, 0.6105], ["Ta", 0.6325, 0.4911, 0.9967], ["Ta", 0.1159, 0.0999, 0.346], ["O", 0.3281, 0.8816, 0.9561], ["O", 0.6884, 0.366, 0.0645], ["O", 0.1289, 0.3033, 0.8056], ["O", 0.1965, 0.7904, 0.2302], ["Ta", 0.8109, 0.4046, 0.7253], ["Ta", 0.8972, 0.8132, 0.9553], ["O", 0.4803, 0.4848, 0.0237], ["O", 0.9165, 0.3507, 0.6181], ["O", 0.4964, 0.519, 0.4372], ["Ta", 0.6961, 0.3732, 0.2463], ["O", 0.2662, 0.148, 0.8907], ["O", 0.7744, 0.8545, 0.5921], ["O", 0.6817, 0.996, 0.1868], ["O", 0.8119, 0.5689, 0.6866], ["O", 0.787, 0.7749, 0.7969], ["Ta", 0.3768, 0.2892, 0.8651], ["O", 0.7646, 0.8364, 0.0238], ["Ta", 0.89, 0.5561, 0.1044], ["Ta", 0.6313, 0.1493, 0.8154], ["O", 0.6127, 0.8341, 0.3727], ["O", 0.4924, 0.6679, 0.2346], ["Ta", 0.3123, 0.5015, 0.0078], ["O", 0.1022, 0.2084, 0.604], ["O", 0.47, 0.9204, 0.5707], ["Ta", 0.4266, 0.5342, 0.2836], ["O", 0.3632, 0.8538, 0.368], ["O", 0.5695, 0.4632, 0.2294], ["O", 0.8154, 0.4839, 0.2377], ["O", 0.3374, 0.2577, 0.7135], ["O", 0.469, 0.0291, 0.2903], ["O", 0.1696, 0.011, 0.0367], ["O", 0.9798, 0.8494, 0.0912], ["Ta", 0.4067, 0.9533, 0.7077], ["O", 0.5609, 0.2237, 0.2064], ["Ta", 0.2356, 0.7485, 0.3843], ["O", 0.3742, 0.3537, 0.2823], ["O", 0.4765, 0.0644, 0.8022], ["O", 0.1158, 0.0251, 0.7698], ["O", 0.0644, 0.741, 0.391], ["O", 0.3452, 0.6557, 0.9582], ["O", 0.9134, 0.9423, 0.8566], ["O", 0.1133, 0.0034, 0.489], ["O", 0.508, 0.8369, 0.0686], ["O", 0.2988, 0.6076, 0.3749], ["O", 0.0018, 0.1936, 0.4045], ["Ta", 0.1932, 0.1752, 0.7235], ["Ta", 0.5164, 0.9409, 0.4148], ["Pr", 0.8812, 0.7402, 0.4855], ["O", 0.7506, 0.2647, 0.7893], ["O", 0.6631, 0.1217, 0.9731], ["O", 0.0845, 0.8108, 0.9032], ["O", 0.3106, 0.5267, 0.1614], ["O", 0.2837, 0.0478, 0.6406], ["O", 0.0633, 0.9638, 0.2767], ["O", 0.4855, 0.2285, 0.4355], ["Ta", 0.2058, 0.173, 0.063], ["Ta", 0.1841, 0.9286, 0.8921], ["O", 0.7198, 0.6003, 0.0834], ["O", 0.9072, 0.0748, 0.6411], ["Ta", 0.1452, 0.9195, 0.6151], ["O", 0.0695, 0.2392, 0.0052], ["Ta", 0.6907, 0.6452, 0.7686], ["O", 0.3, 0.3194, 0.0189], ["O", 0.9291, 0.4197, 0.8322], ["O", 0.2601, 0.8721, 0.7495], ["O", 0.8672, 0.7943, 0.2954], ["O", 0.7829, 0.2322, 0.2077]]}, "run_times": ["r²SCAN and HSE06 on the channel's crystal in our DFT code (8 atoms): 26 s on 16 vCPUs (Intel Xeon).", "melt, quench and vibrations of the glass with PET-MAD, 6 runs (102 atoms): 1,433 to 1,548 s each on 4 vCPUs (AMD EPYC).", "r²SCAN relaxation of the glass in our DFT code, 6 runs (102 atoms): 159 to 474 s each on 16 vCPUs (AMD EPYC, Intel Xeon).", "levels of the glass in our DFT code, once with HSE06 and twice with dielectric-dependent PBE0, 6 runs (102 atoms): 271 to 498 s each on 16 vCPUs (AMD EPYC).", "melt and quench of the insulator on the channel with PET-MAD, 10 runs (206 atoms): 801 to 2,686 s each on 16 vCPUs (AMD EPYC, Intel Xeon).", "r²SCAN relaxation of the stack in our DFT code, 10 runs (206 atoms): 168 to 397 s each on 16 vCPUs (Intel Xeon)."]}